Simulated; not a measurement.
{"formula": "C24H40N2O4", "space_group": "P-1", "property": "band gap", "method": {"name": "HSE06, without phonons or spin–orbit coupling, but for the values that name the coupling", "program": "dft", "known_error": "In our tests on crystals of molecules or rare-gas atoms, HSE06's gap was 2 to 4.6 eV narrower than our G₀W₀'s and 3.8 narrower than one measured band gap, though 0.3 above one edge of absorption."}, "notes": ["Coordinates of k are in the reciprocal axes of the conventional cell."], "values": {"band_gap_eV": 4.89, "gap_type": "direct", "valence_top_at": "zone-boundary point k = (0.5, 0, 0.5)", "conduction_bottom_at": "zone-boundary point k = (0.5, 0, 0.5)", "least_direct_gap_eV": 4.89, "band_gap_with_spin_orbit_eV": 4.89}, "structure": {"cell": {"a": 6.371, "b": 8.847, "c": 11.184, "alpha": 65.71, "beta": 74.89, "gamma": 77.32}, "sites": [["C", "2i", 0.0654, 0.2091, 0.3082], ["C", "2i", 0.0591, 0.0505, 0.7946], ["C", "2i", 0.1214, 0.05, 0.6524], ["C", "2i", 0.14, 0.8792, 0.6436], ["C", "2i", 0.1625, 0.2574, 0.1588], ["C", "2i", 0.1828, 0.8916, 0.1604], ["C", "2i", 0.2986, 0.4417, 0.5631], ["C", "2i", 0.3272, 0.4545, 0.7781], ["C", "2i", 0.353, 0.9562, 0.1952], ["C", "2i", 0.3675, 0.1433, 0.1266], ["C", "2i", 0.3796, 0.4635, 0.4302], ["C", "2i", 0.4184, 0.4776, 0.6343], ["H", "2i", 0.0183, 0.3231, 0.3301], ["H", "2i", 0.007, 0.1419, 0.5911], ["H", "2i", 0.0382, 0.2632, 0.1054], ["H", "2i", 0.1093, 0.9263, 0.8652], ["H", "2i", 0.0821, 0.5142, 0.1139], ["H", "2i", 0.153, 0.1348, 0.8018], ["H", "2i", 0.1925, 0.1341, 0.3662], ["H", "2i", 0.1421, 0.3958, 0.614], ["H", "2i", 0.2083, 0.7546, 0.2057], ["H", "2i", 0.2054, 0.8911, 0.5397], ["H", "2i", 0.2152, 0.9237, 0.0522], ["H", "2i", 0.2645, 0.7949, 0.7003], ["H", "2i", 0.282, 0.0939, 0.6054], ["H", "2i", 0.2887, 0.4639, -0.0022], ["H", "2i", 0.2872, 0.4346, 0.3752], ["H", "2i", 0.3268, 0.9188, 0.3038], ["H", "2i", 0.3387, 0.4424, 0.1444], ["H", "2i", 0.4096, 0.1784, 0.0181], ["H", "2i", 0.5023, 0.1705, 0.156], ["H", "2i", 0.5145, 0.8916, 0.1683], ["O", "2i", 0.1575, 0.3837, 0.8348], ["O", "2i", 0.4246, 0.5096, 0.8345], ["N", "2i", 0.2218, 0.4314, 0.1001]], "relaxed_in": "r²SCAN+rVV10", "starting_structure": "a measured one from the Crystallography Open Database"}, "ground_state": {"method": "r²SCAN+rVV10", "program": "dft", "energy_above_hull_meV_per_atom": 83, "band_gap_eV": 3.72, "magnetic_order": "none"}, "notes_on_the_results": {"notes": ["The valence bands are as high at the zone-boundary point k = (0, 0.5, 0), to within 0.01 eV.", "Spin–orbit coupling doesn't change the gap in r²SCAN on this structure, and so is taken not to change HSE06's.", "The remaining notes are on the crystal's structure and ground state.", "Its volume ends 6% smaller than in the measured structure from which it began. The calculation leaves out thermal and zero-point expansion."]}, "run_times": {"this_property": ["HSE06 single point with band energies (70 atoms, 12 k-points, bands at 7 k-points): 40 s on 16 vCPUs (Intel Xeon).", "r²SCAN single point, 2 runs (70 atoms): 7 s (24 k-points) and 11 s (72 k-points) on 16 vCPUs (AMD EPYC).", "r²SCAN single point with band energies, 2 runs (70 atoms, 24 k-points): 11 s (bands at 23 k-points) and 20 s (bands at 91 k-points) on 16 vCPUs (AMD EPYC).", "r²SCAN+SOC single point with band energies (70 atoms, 24 k-points, with a search for the band edges over many further k-points): 20 s on 16 vCPUs (AMD EPYC).", "Together these used 29 vCPU-minutes.", "Of these, the runs added for a study of the band edges with spin–orbit coupling (methods run: r²SCAN, r²SCAN+SOC) used 18 vCPU-minutes.", "A calculation may also rest on runs that weren't added for it."]}}